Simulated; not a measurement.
{"formula": "CsIrZnH6", "space_group": "P312", "property": "band gap", "method": {"name": "HSE06, without phonons or spin–orbit coupling, but for the values that name the coupling", "program": "dft", "known_error": "In our tests on nine compounds of Pd, Pt or Ir without moments, none an oxide, fluoride or chloride, HSE06 missed the measured gap by 0.3 eV on average, either way."}, "notes": ["If this gap lies between the filled and the empty d levels of Ir, excitations within that shell can absorb light far below it.", "HSE06's band edges were sought on its k-mesh, at points where the ground state's bands lie at or near their edges, and where its own levels pointed to a narrower gap. So a place that symmetry doesn't fix is usually taken from those bands, and is only rough.", "The change that spin–orbit coupling makes to the gap is from HSE06 made self-consistent with it.", "Coordinates of k are in the reciprocal axes of the conventional cell."], "values": {"band_gap_eV": 3.8, "gap_type": "indirect", "valence_top_at": "near k = (0, 0, 0.3)", "conduction_bottom_at": "L", "least_direct_gap_eV": 3.91, "least_direct_gap_at": "near k = (0, 0, 0.08)", "band_gap_with_spin_orbit_eV": 3.62, "least_direct_gap_with_spin_orbit_eV": 3.72}, "structure": {"cell": {"a": 4.621, "c": 6.574}, "sites": [["Cs", "1a", 0, 0, 0], ["Ir", "1d", "1/3", "2/3", 0.5], ["Zn", "1f", "2/3", "1/3", 0.5], ["H", "6l", 0.0505, 0.3732, 0.3488]], "relaxed_in": "r²SCAN", "starting_structure": "a calculated one from the Alexandria database"}, "ground_state": {"method": "r²SCAN", "program": "dft", "energy_above_hull_meV_per_atom": 0, "band_gap_eV": 3.14, "band_gap_with_spin_orbit_eV": 2.97, "magnetic_order": "none"}, "run_times": {"this_property": ["HSE06 single point with band energies, 2 runs (9 atoms): 8 s (48 k-points, bands at 6 k-points) and 9 s (24 k-points, bands at 3 k-points) on 16 vCPUs (AMD EPYC).", "HSE06+SOC single point with band energies (9 atoms, 24 k-points, bands at 3 k-points): 63 s on 16 vCPUs (Intel Xeon).", "Together these used 21 vCPU-minutes."]}}